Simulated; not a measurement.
{"series": "The ions of MoMe₆₋ₙFₙ, in the gas", "what_changes": "the number of Me ligands that F replaces, n", "about": "These values are gathered from the members' own records, and the series may have further members that aren't given here. A pair of members is compared in the methods that have both. The methods disagree on it if two put it in opposite orders, each by more than any stated margin, and it's otherwise too close to tell if one is within that margin. Signs are counted likewise. A percentage is null where the mean size is within the margin. Agreement between methods doesn't show that they're right.", "quantities": [{"quantity": "the vertical ionisation energy, in eV", "methods_and_checks": ["Single points in PySCF, in a triple-zeta basis with diffuse functions (quadruple zeta for CCSD(T)), on ωB97X-D3(BJ) structures, with a shared spin–orbit shift and, unless the value is vertical, zero-point energy. A member may never have been made. The check that follows covers only the members that are marked as within it. On 24 measured vertical ionisation energies of transition metals' compounds (d⁰ and d¹⁰ halides and oxides, metallocenes and two carbonyls), ωB97M-V is off by a mean of 0.22 eV (2.3%), which passes the limit of 5% that was set beforehand, as do its trends."], "members": [{"member": "MoMe6", "ωB97M-V": 8.73, "PBE0-D3(BJ)": 8.44, "r²SCAN-D4": 8.27, "B2GP-PLYP-D3(BJ)": 8.71, "CCSD(T)": 8.72}, {"member": "MoMeF5", "ωB97M-V": 11.95, "PBE0-D3(BJ)": 11.75, "r²SCAN-D4": 11.42, "B2GP-PLYP-D3(BJ)": 11.77, "CCSD(T)": 11.95}, {"member": "MoF6", "note": "In the reference determinant of B2GP-PLYP-D3(BJ), MoF6⁺ at the neutral's structure is a mixture of spins (⟨S²⟩ is 0.90, against 0.75 for a pure doublet), which makes B2GP-PLYP-D3(BJ) less sure.", "ωB97M-V": 15.48, "PBE0-D3(BJ)": 14.97, "r²SCAN-D4": 14.32, "B2GP-PLYP-D3(BJ)": 15.65, "CCSD(T)": 15.49}], "agreement": {"margin": 0.05, "all methods": {"on_each_member's_sign": {"agree": 3, "disagree": 0}, "on_each_pair's_order": {"agree": 3, "disagree": 0}}, "PBE0-D3(BJ) against ωB97M-V": {"on_each_member's_sign": {"agree": 3, "disagree": 0}, "on_each_pair's_order": {"agree": 3, "disagree": 0}, "mean_difference": -0.333, "mean_absolute_difference_as_percent_of_the_mean_size": 2.8, "mean_absolute_difference_in_changes_between_members_as_percent_of_their_mean_size": 4.6}, "r²SCAN-D4 against ωB97M-V": {"on_each_member's_sign": {"agree": 3, "disagree": 0}, "on_each_pair's_order": {"agree": 3, "disagree": 0}, "mean_difference": -0.717, "mean_absolute_difference_as_percent_of_the_mean_size": 5.9, "mean_absolute_difference_in_changes_between_members_as_percent_of_their_mean_size": 10.4}, "B2GP-PLYP-D3(BJ) against ωB97M-V": {"on_each_member's_sign": {"agree": 3, "disagree": 0}, "on_each_pair's_order": {"agree": 3, "disagree": 0}, "mean_difference": -0.01, "mean_absolute_difference_as_percent_of_the_mean_size": 1.0, "mean_absolute_difference_in_changes_between_members_as_percent_of_their_mean_size": 5.2}, "CCSD(T) against ωB97M-V": {"on_each_member's_sign": {"agree": 3, "disagree": 0}, "on_each_pair's_order": {"agree": 3, "disagree": 0}, "mean_difference": 0.0, "mean_absolute_difference_as_percent_of_the_mean_size": 0.1, "mean_absolute_difference_in_changes_between_members_as_percent_of_their_mean_size": 0.3}}}, {"quantity": "the adiabatic ionisation energy, in eV", "methods_and_checks": ["Single points in PySCF, in a triple-zeta basis with diffuse functions (quadruple zeta for CCSD(T)), on ωB97X-D3(BJ) structures, with a shared spin–orbit shift and, unless the value is vertical, zero-point energy. A member may never have been made. Each ion has the lowest form that any start reached. Other isomers weren't searched for, and may lie lower. The check that follows covers only the members that are marked as within it. On 23 measured adiabatic ionisation energies of transition metals' compounds (small oxides, carbonyls, Cp compounds and three monofluorides), ωB97M-V is off by a mean of 0.22 eV (2.9%), which passes the limit of 5% that was set beforehand, as do its trends."], "members": [{"member": "MoMe6", "note": "MoMe6⁺ has 2 stretched or broken Mo–C bonds (3.24, 4.11 Å) and 1 new C–C contact at a bonding distance (1.53 Å). Without the long bonds, its pieces are C4H12Mo (Hirshfeld charge +0.90) and C2H6 (Hirshfeld charge +0.10). So this value isn't comparable with an intact ion's. ωB97M-V is 0.43 eV from CCSD(T) for this value, so the main value is unsure.", "ωB97M-V": 5.35, "PBE0-D3(BJ)": 5.28, "r²SCAN-D4": 5.47, "B2GP-PLYP-D3(BJ)": 5.66, "CCSD(T)": 5.78}, {"member": "MoMeF5", "note": "MoMeF5⁺ has 1 stretched or broken Mo–C bond (3.38 Å) and 1 new C–F contact at a bonding distance (1.48 Å). So this value isn't comparable with an intact ion's.", "ωB97M-V": 8.35, "PBE0-D3(BJ)": 8.49, "r²SCAN-D4": 8.83, "B2GP-PLYP-D3(BJ)": 8.5, "CCSD(T)": 8.53}, {"member": "MoF6", "ωB97M-V": 13.52, "PBE0-D3(BJ)": 13.46, "r²SCAN-D4": 13.54, "B2GP-PLYP-D3(BJ)": 13.52, "CCSD(T)": 13.58}], "agreement": {"margin": 0.05, "all methods": {"on_each_member's_sign": {"agree": 3, "disagree": 0}, "on_each_pair's_order": {"agree": 3, "disagree": 0}}, "PBE0-D3(BJ) against ωB97M-V": {"on_each_member's_sign": {"agree": 3, "disagree": 0}, "on_each_pair's_order": {"agree": 3, "disagree": 0}, "mean_difference": 0.00333, "mean_absolute_difference_as_percent_of_the_mean_size": 1.0, "mean_absolute_difference_in_changes_between_members_as_percent_of_their_mean_size": 2.6}, "r²SCAN-D4 against ωB97M-V": {"on_each_member's_sign": {"agree": 3, "disagree": 0}, "on_each_pair's_order": {"agree": 3, "disagree": 0}, "mean_difference": 0.207, "mean_absolute_difference_as_percent_of_the_mean_size": 2.3, "mean_absolute_difference_in_changes_between_members_as_percent_of_their_mean_size": 5.6}, "B2GP-PLYP-D3(BJ) against ωB97M-V": {"on_each_member's_sign": {"agree": 3, "disagree": 0}, "on_each_pair's_order": {"agree": 3, "disagree": 0}, "mean_difference": 0.153, "mean_absolute_difference_as_percent_of_the_mean_size": 1.7, "mean_absolute_difference_in_changes_between_members_as_percent_of_their_mean_size": 3.8}, "CCSD(T) against ωB97M-V": {"on_each_member's_sign": {"agree": 3, "disagree": 0}, "on_each_pair's_order": {"agree": 3, "disagree": 0}, "mean_difference": 0.223, "mean_absolute_difference_as_percent_of_the_mean_size": 2.5, "mean_absolute_difference_in_changes_between_members_as_percent_of_their_mean_size": 4.5}}}, {"quantity": "the adiabatic electron affinity, in eV", "methods_and_checks": ["Single points in PySCF, in a triple-zeta basis with diffuse functions (quadruple zeta for CCSD(T)), on ωB97X-D3(BJ) structures, with a shared spin–orbit shift and, unless the value is vertical, zero-point energy. A member may never have been made. Each ion has the lowest form that any start reached. Other isomers weren't searched for, and may lie lower. The check that follows covers only the members that are marked as within it. On 36 measured adiabatic electron affinities of transition metals' compounds (mostly oxides and carbonyls, with only two halides), ωB97M-V is off by a mean of 0.20 eV (9.8%), which passes the limit of 12% that was set beforehand, as do its trends."], "members": [{"member": "MoMe6", "ωB97M-V": 2.0, "PBE0-D3(BJ)": 1.82, "r²SCAN-D4": 1.73, "B2GP-PLYP-D3(BJ)": 1.73}, {"member": "MoMeF5", "ωB97M-V": 3.68, "PBE0-D3(BJ)": 3.47, "r²SCAN-D4": 3.16, "B2GP-PLYP-D3(BJ)": 3.53, "CCSD(T)": 3.63}, {"member": "MoF6", "ωB97M-V": 4.24, "PBE0-D3(BJ)": 4.0, "r²SCAN-D4": 3.59, "B2GP-PLYP-D3(BJ)": 3.99, "CCSD(T)": 4.15}], "agreement": {"margin": 0.05, "all methods": {"on_each_member's_sign": {"agree": 3, "disagree": 0}, "on_each_pair's_order": {"agree": 3, "disagree": 0}}, "PBE0-D3(BJ) against ωB97M-V": {"on_each_member's_sign": {"agree": 3, "disagree": 0}, "on_each_pair's_order": {"agree": 3, "disagree": 0}, "mean_difference": -0.21, "mean_absolute_difference_as_percent_of_the_mean_size": 6.4, "mean_absolute_difference_in_changes_between_members_as_percent_of_their_mean_size": 2.7}, "r²SCAN-D4 against ωB97M-V": {"on_each_member's_sign": {"agree": 3, "disagree": 0}, "on_each_pair's_order": {"agree": 3, "disagree": 0}, "mean_difference": -0.48, "mean_absolute_difference_as_percent_of_the_mean_size": 14.5, "mean_absolute_difference_in_changes_between_members_as_percent_of_their_mean_size": 17.0}, "B2GP-PLYP-D3(BJ) against ωB97M-V": {"on_each_member's_sign": {"agree": 3, "disagree": 0}, "on_each_pair's_order": {"agree": 3, "disagree": 0}, "mean_difference": -0.223, "mean_absolute_difference_as_percent_of_the_mean_size": 6.8, "mean_absolute_difference_in_changes_between_members_as_percent_of_their_mean_size": 5.4}, "CCSD(T) against ωB97M-V": {"on_each_member's_sign": {"agree": 2, "disagree": 0}, "on_each_pair's_order": {"agree": 1, "disagree": 0}, "mean_difference": -0.07, "mean_absolute_difference_as_percent_of_the_mean_size": 1.8, "mean_absolute_difference_in_changes_between_members_as_percent_of_their_mean_size": 7.1}}}, {"quantity": "the peak of the total cross section for ionisation by electrons, in Å²", "methods_and_checks": ["The binary-encounter-Bethe (BEB) model, on PySCF's Hartree–Fock orbitals with its threshold moved to DFT's ionisation energy, or on G₀W₀'s levels from ωB97X-D3(BJ). Both have core potentials beyond Ne. On 1 measured peak cross section of a transition metal's compound, BEB on Hartree–Fock's levels is off by 0.30 Å² (2.0%), but that is too few to judge."], "members": [{"member": "MoMe6", "BEB on Hartree–Fock's levels": 23.5, "BEB on G₀W₀'s levels": 27.4}, {"member": "MoMeF5", "BEB on Hartree–Fock's levels": 10.4, "BEB on G₀W₀'s levels": 12.9}, {"member": "MoF6", "BEB on Hartree–Fock's levels": 8.71, "BEB on G₀W₀'s levels": 10.8}], "agreement": {"BEB on G₀W₀'s levels against BEB on Hartree–Fock's levels": {"on_each_member's_sign": {"agree": 3, "disagree": 0}, "on_each_pair's_order": {"agree": 3, "disagree": 0}, "mean_difference": 2.83, "mean_absolute_difference_as_percent_of_the_mean_size": 19.9, "mean_absolute_difference_in_changes_between_members_as_percent_of_their_mean_size": 12.2}}}, {"quantity": "the mean static electronic polarisability, in Å³", "methods_and_checks": ["ωB97M-V without its VV10 term, in PySCF, with all electrons in x2c-TZVPPall and diffuse functions. The polarisability is the electronic part alone, from the dipole in small static fields. The check that follows covers only the members that are marked as within it. On 16 measured polarisabilities (of hydrides, halides, three metallocenes and OsO4), ωB97M-V is off by a mean of 0.31 Å³ (3.6%), which passes the limit of 6% that was set beforehand, as do its trends."], "members": [{"member": "MoMe6", "ωB97M-V": 20.4}, {"member": "MoMeF5", "ωB97M-V": 9.13}, {"member": "MoF6", "ωB97M-V": 7.18}]}]}